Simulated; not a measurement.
{"formula": "La6C2O2N", "space_group": "C2/m", "property": "magnetic moments under pressure", "method": {"name": "r²SCAN, from cells of slightly less and more volume with the shape and atoms relaxed, at 0 K", "program": "dft", "known_error": "In our tests of r²SCAN on three strongly magnetic metals, the net moment's fall with pressure was within 12% of the measured one in two of them, but three times too small in YFe₂, and in 29 crystals whose d ln m/d ln V was 1 or more, another meta-GGA found no magnetic order in half, and typically differed by a factor of two in the rest."}, "notes": ["The remaining notes are on the crystal's structure and ground state.", "r²SCAN can give a metal moments that are too large, or that the real one lacks, and can choose the wrong order."], "caution": "The crystal's structure or ground state is in some doubt; see the notes after the results.", "values": {"log_moment_slope_with_log_volume": 0.77, "hydrostatic_bulk_modulus_GPa": 85.0}, "structure": {"cell": {"a": 6.582, "b": 11.312, "c": 6.517, "beta": 110.29}, "sites": [["La", "4i", 0.2327, 0, 0.7677], ["La", "8j", 0.2422, 0.1734, 0.2458], ["C", "4g", 0, 0.3282, 0], ["O", "4h", 0, 0.1681, 0.5], ["N", "2a", 0, 0, 0]], "relaxed_in": "r²SCAN", "starting_structure": "a calculated one from the Alexandria database"}, "ground_state": {"method": "r²SCAN", "program": "dft", "energy_above_hull_meV_per_atom": 36, "magnetic_order": "ferromagnetic", "kind_of_order_is_decided_in_this_method": false}, "notes_on_the_results": {"notes": ["With 2% less and more volume (steps of 0.02 in ln V), and the shape and atoms relaxed, in the same magnetic order, the pressure changes by +1.77 and −1.63 GPa, which is a bulk modulus of 85.0 GPa. Each 1% of volume changes a by 0.29%, b by 0.33% and c by 0.37%, and the angles too.", "The integral of the spin density's size, which is 0.10 μB per atom, changes by −1.48% when squeezed and by +1.61% when stretched, so d ln m/d ln V is 0.77. The net moment changes by −0.018 and +0.019 μB per formula unit.", "The remaining notes are on the crystal's structure and ground state.", "The magnetic order is undecided, since a rougher run with opposed spins, which are slight within the atomic spheres, ended near or below parallel spins and wasn't followed up."]}, "run_times": {"this_property": ["r²SCAN relaxation in a fixed cell, 7 runs (11 atoms, 448 k-points, spin-polarised): from 27 s (1 step) to 2.0 min (4 steps) on 16 vCPUs, summing to 7.5 min."]}}